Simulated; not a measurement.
{"material": "amorphous Ti₅₀La₂₆Si₂₄ oxide", "nominal_atomic_percent": {"La": 9.06, "O": 65.16, "Si": 8.36, "Ti": 17.42}, "how_its_cells_were_made": "The learned potential PET-MAD-S 1.6 cooled 6 melts of about 100 atoms (starting temperature 3500 to 3900 K) at 78 to 85 K/ps, with its pressure corrected to DFT's, to 45% of their starting temperature, and then to 300 K in a few ps. VASP, in r²SCAN+rVV10 without spin, then relaxed each glass's atoms and volume at 0 K. Springs kept the hot anions from pairing. So fast a quench leaves more disorder than a real glass has, and the composition may really crystallise or unmix.", "cell": "Number 5 of 6. One cell's values scatter about the glass's.", "atoms_in_the_cell": {"La": 10, "O": 67, "Si": 8, "Ti": 18}, "structure": {"method": "A learned potential's quench, last relaxed in r²SCAN+rVV10 by our DFT code.", "cubic_cell_side_angstrom": 11.055, "positions_angstrom": {"La": [[9.19, 5.01, 0.88], [6.96, 10.82, 2.41], [4.84, 2.36, 4.04], [4.44, 7.49, 8.25], [3.6, 2.03, 0.07], [0.55, 7.43, 9.37], [2.14, 5.57, 4.31], [9.41, 4.52, 7.42], [1.35, 10.11, 1.9], [0.82, 1.68, 5.45]], "O": [[4.2, 7.33, 3.82], [9.41, 8.68, 9.84], [1.03, 0.28, 7.58], [0.57, 10.24, 5.2], [7.11, 1.49, 4.19], [2.91, 4.0, 7.69], [0.42, 8.43, 0.5], [6.1, 7.82, 6.29], [6.77, 0.58, 8.93], [5.95, 1.8, 1.47], [5.27, 9.2, 2.01], [4.62, 9.24, 10.22], [9.25, 7.48, 1.34], [10.51, 10.99, 0.54], [4.97, 5.43, 9.64], [8.43, 6.02, 5.86], [4.36, 5.9, 6.39], [9.51, 6.11, 9.44], [6.06, 4.89, 4.61], [2.75, 6.79, 10.7], [10.08, 3.19, 2.49], [3.23, 9.77, 3.6], [3.95, 0.44, 8.98], [4.91, 4.1, 1.32], [1.24, 2.75, 1.08], [5.47, 3.61, 7.42], [1.54, 3.39, 3.78], [3.66, 3.76, 5.29], [0.86, 4.98, 6.23], [2.84, 8.26, 1.72], [0.44, 5.51, 0.4], [2.78, 4.19, 10.65], [3.08, 0.85, 5.15], [2.79, 5.59, 1.97], [10.17, 3.04, 10.86], [0.61, 4.79, 8.82], [8.76, 3.62, 4.96], [5.36, 6.86, 0.83], [2.48, 9.25, 8.77], [7.89, 2.92, 8.47], [9.46, 0.82, 9.21], [2.29, 6.54, 7.91], [0.67, 1.12, 2.82], [5.27, 2.68, 9.69], [7.41, 3.79, 2.51], [8.28, 0.82, 6.86], [3.33, 9.43, 6.19], [7.12, 7.15, 4.06], [2.63, 10.81, 0.03], [6.62, 7.79, 9.69], [3.21, 1.78, 2.44], [8.68, 1.28, 1.9], [10.74, 2.52, 7.38], [7.59, 9.41, 0.68], [0.71, 7.08, 2.97], [9.32, 5.75, 3.22], [7.32, 5.59, 8.37], [7.95, 9.87, 4.98], [9.72, 8.13, 4.82], [7.13, 4.0, 10.99], [5.58, 1.21, 6.5], [10.0, 9.57, 2.78], [9.7, 0.94, 4.47], [5.37, 10.63, 4.62], [8.53, 8.17, 7.4], [0.4, 8.46, 7.26], [1.38, 2.19, 9.66]], "Si": [[6.39, 3.38, 1.27], [1.7, 2.36, 2.57], [3.79, 10.46, 5.01], [3.35, 10.18, 9.79], [1.69, 5.07, 7.63], [8.15, 1.3, 8.42], [4.2, 4.3, 6.72], [3.99, 8.57, 2.77]], "Ti": [[5.56, 6.67, 4.93], [1.69, 6.77, 1.19], [6.99, 0.39, 5.65], [0.09, 1.39, 8.69], [4.1, 5.56, 0.28], [1.02, 3.89, 10.51], [5.32, 1.49, 8.32], [8.85, 2.37, 3.53], [7.91, 5.14, 4.33], [1.52, 9.68, 6.92], [9.91, 10.08, 4.53], [6.36, 4.26, 9.14], [8.23, 7.33, 8.95], [10.33, 1.74, 1.14], [9.61, 9.18, 0.45], [7.97, 7.94, 5.69], [9.99, 7.45, 3.06], [5.97, 8.45, 0.24]]}}, "density": {"method": "The volume that VASP's r²SCAN+rVV10 gave after the learned potential's quench.", "known_error": "It was 4% from the measured density (root mean square) in 45 oxide glasses and dense films.", "g_per_cm3": 4.36}, "thermal_conductivity": {"method": "Calculated by the harmonic theory of Allen and Feldman, in r²SCAN+rVV10 without spin, by our plane-wave PAW DFT code. That relaxed the cell's atoms again at its volume, to 0.003 eV/Å, and found its force constants by perturbation theory, at 500 eV and Γ. They were interpolated to 4×4×4 wavevectors, with the long-ranged forces of the Born charges. A mode's diffusivity sums its couplings to the others by the heat flux, and we gave that sum's delta function a Gaussian's standard deviation of 1.1 meV, which is four spacings of the lower half of the modes. The modes have Bose–Einstein statistics, and the structure is frozen at every temperature. Anharmonicity, the long free paths of sound waves, any electrons' heat and a film's interfaces are left out.", "known_error": "It usually reads low, and it failed its check on films. For about 55 bulk oxide glasses at room temperature, it gave a median 0.8 of the measured value, and 0.65 to 1.1 for eight in ten. About a quarter of those were measured as diffusivities, which we multiplied by our own heat capacities. For 19 oxide and nitride films the median was 0.8 too, but that range was 0.5 to 1.6, and it predicted the changes between one laboratory's films no better than assuming none. In–Zn and In–Ga–Zn oxides read 0.45 to 0.75, and no oxide of Hf or Zr could be checked. Other temperatures are nearly unchecked, and the cold values can be much lower still, as Si₃N₄'s was at 100 K.", "at_300_k_w_per_m_k": 0.838, "along_x_y_and_z_at_300_k_w_per_m_k": [0.864, 0.846, 0.803], "by_temperature_w_per_m_k": {"100 K": 0.399, "150 K": 0.565, "200 K": 0.687, "250 K": 0.774, "300 K": 0.838, "400 K": 0.919, "500 K": 0.966, "600 K": 0.995}}, "dielectric_response": {"method": "Perturbation theory in r²SCAN+rVV10 by our DFT code, on a shifted 2×2×2 mesh, with the ions' part from the harmonic modes at Γ. One soft mode can dominate that part in a cell.", "known_error": "These weren't themselves checked against measurements. In 356 oxide cells both constants were a median 2% above those of a method in VASP, whose static constant erred by about 25% against measured oxides. That one was 1.6 to 1.8 times too high for five of nine films with much La or Zr, and only 0.4 to 0.6 of the four highest measured constants, those of Nb₂O₅, SrTa₂O₆, LaLuO₃ and a bismuth borate.", "electronic_dielectric_constant": 4.2, "static_dielectric_constant": 22.3, "mean_born_charges_e": {"La": 4.28, "O": -2.36, "Si": 3.52, "Ti": 4.83}}, "run_times": ["r²SCAN+rVV10 relaxation, perturbation theory with a field and Allen–Feldman sums in our DFT code (103 atoms): 716 s on 16 vCPUs (Intel Xeon)."]}